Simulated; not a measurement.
{"formula": "K3SeF7", "space_group": "P4/mbm", "property": "spin–orbit splittings at the band edges", "method": {"name": "r²SCAN with spin–orbit coupling", "program": "dft", "known_error": "In our tests on 11 semiconductors with no atom heavier than tellurium, r²SCAN's split-off energies were typically 5% under the measured ones (in Carrier and Wei, arXiv:cond-mat/0403409), while its gaps are usually too narrow, and its spin splittings have had only one test against measurement (Sakano et al., arXiv:1205.3005)."}, "notes": ["The bands, and so the gap, were made self-consistent with spin–orbit coupling, with no atom moved.", "The crystal has an inversion, which with time reversal keeps every level twofold, so no band's spins are split.", "The remaining notes are on the crystal's structure and ground state.", "The gap of a halide in r²SCAN is typically 25 to 35% too narrow, by our tests."], "values": {"r²SCAN_gap_without_the_coupling_eV": 4.58, "r²SCAN_gap_with_the_coupling_eV": 4.53, "valence_top_at": "Z", "conduction_bottom_at": "M", "valence_spin_splitting_meV": 0, "valence_spin_splitting_coefficient_α_eV_Å": 0, "conduction_spin_splitting_meV": 0, "conduction_spin_splitting_coefficient_α_eV_Å": 0}, "structure": {"cell": {"a": 7.893, "c": 5.766}, "sites": [["K", "2a", 0, 0, 0], ["K", "4h", 0.1876, 0.6876, 0.5], ["Se", "2d", 0, 0.5, 0], ["F", "2b", 0, 0, 0.5], ["F", "4g", 0.1735, 0.6735, 0], ["F", "8k", 0.3823, 0.8823, 0.2469]], "relaxed_in": "r²SCAN", "starting_structure": "a calculated one from the Alexandria database"}, "ground_state": {"method": "r²SCAN", "program": "dft", "energy_above_hull_meV_per_atom": 35, "magnetic_order": "none"}, "notes_on_the_results": {"notes": ["Without the coupling, neither edge is a threefold level that lies clear of the other bands, so no split-off energy is given."]}, "run_times": {"this_property": ["r²SCAN+SOC single point with band energies (22 atoms, 24 k-points, with a search for the band edges over many further k-points): 18 s on 16 vCPUs (Intel Xeon)."]}}